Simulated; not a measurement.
{"formula": "SrCaIr2", "space_group": "Amm2", "property": "optical response and colour of a metal", "method": {"name": "r²SCAN", "program": "dft", "known_error": "In our tests on 21 metals, its reflectance near 633 nm missed the measured one by 4 percentage points in the median, but by 19 to 28 in copper, TiN and AuAl₂, and in an earlier test by 38 in VN."}, "notes": ["The spectrum is that of independent particles, without local fields or spin–orbit coupling. The free electrons' damping isn't calculated, but taken as 0.1 eV. The transitions between bands are smeared by 0.1 eV, and their lifetimes, which would smooth peaks and dips, are left out.", "A reflectance is a flat surface's at normal incidence, and the colour is that of its mirror reflection in daylight. They and ε are means over polarisations. The film is free-standing and has that mean ε, and the sunlight is AM1.5G. The sphere is far smaller than the wavelength, and a value for a range is a mean over photon energy. The dip is the lowest clear local minimum from 390 to 750 nm, and its place is only rough.", "The lowest plasmon is taken as the first energy at which ε₁ rises through zero with an ε₂ under 2, or under 5 if that zero is sharp. The strongest peak of energy loss can lie far higher. Over 8 eV ε₁ often grazes zero, so the plasmon can be many eV wide, and another zero could have counted. Its energy hasn't been tested against measurement."], "structure": {"cell": {"a": 4.501, "b": 4.659, "c": 10.048}, "sites": [["Sr", "2a", 0, 0, 0], ["Ca", "2b", 0.5, 0, 0.2907], ["Ir", "2a", 0, 0, 0.6919], ["Ir", "2b", 0.5, 0, 0.6128]], "relaxed_in": "r²SCAN", "starting_structure": "a calculated one from the Alexandria database"}, "values": {"unscreened_plasma_energy_of_free_electrons_eV": 3.43, "least_unscreened_plasma_energy_over_polarisations_eV": 2.84, "polarisation_of_plasmon_and_onset": "along a", "lowest_plasmon_eV": 9.82, "interband_onset_eV": null, "reflectance_percent": {"450 nm": 39, "550 nm": 39, "633 nm": 35, "650 nm": 35}, "permittivity_at_633_nm": {"ε1": 7.2, "ε2": 11}, "dip_in_reflectance": {"wavelength_nm": 630, "reflectance_percent": 35}, "interband_ε2": {"0.5 eV": 22, "0.75 eV": 14, "1 eV": 11, "1.25 eV": 8.9, "1.5 eV": 9.2, "2 eV": 10, "3 eV": 13, "5 eV": 6.1}, "colour_CIELAB": {"L*": 68, "a*": -5, "b*": -1, "C*": 5}, "sunlight_absorbed_by_an_opaque_piece_percent": 59, "daylight_through_a_10_nm_film_percent": 32, "width_of_hyperbolic_range_eV": 0.0, "absorption_of_a_small_sphere_in_water_um2_per_um3": {"400 to 700 nm": 13, "700 to 1350 nm": 9.2}, "mean_interband_ε2_from_800_to_2500_nm": 12}, "ground_state": {"method": "r²SCAN", "program": "dft", "energy_above_hull_meV_per_atom": 72, "magnetic_order": "none"}, "notes_on_the_results": {"notes": ["The free electrons' plasma energy is 3.43 eV (4.0 along a, 2.8 along b and 3.3 along c). The plasmon is given for light polarised along a, where the crystal conducts best. That polarisation's ε₁ first rises through zero at 1.08 eV, but with an ε₂ of 12 that is too damped to count as a plasmon. The lowest zero that is sharp, or has little loss, is the plasmon at 9.82 eV.", "Up to 8 eV, the mean ε₂ of the transitions between bands has a local peak of 16 at 2.4 eV. For light polarised along a, the ε₂ of the transitions between bands is already over 1 at 0.3 eV, the lowest energy that is looked at, so no onset is given. A clear window, in which it stays under 1 just above the plasmon, is looked for only where the plasmon lies under 5 eV.", "At 633 nm, by axis, ε is 11 + 19i along a, 5.5 + 6.4i along b and 4.7 + 6.3i along c. Depending on the polarisation, it reflects 48% along a, 28% along b and 28% along c, a contrast of 20 points.", "The absorption of a small sphere of it in water has no strong, clear peak between 0.5 and 5 eV, but rises to 85 μm² per μm³ by 5 eV. The sphere's plasmon needs ε₁ near −3.5 and a small ε₂.", "From 2.59 eV to 5.54 eV, ε₁ is negative for one polarisation and positive for another, and that is the widest of several such stretches. But to count as hyperbolic it has to be larger in size than ε₂ in both, and no such range is 0.05 eV wide. Within that stretch it comes nearest at 3.53 eV, where ε is −10 + 15i along a, 5.3 + 7.8i along b and 4.6 + 7.3i along c."]}, "run_times": {"this_property": ["r²SCAN single point with independent-particle optics (4 atoms, 640 k-points, 320-point k-mesh for the optics, 78 bands, k·p interpolation between the k-points): 98 s on 4 vCPUs (Intel Xeon)."]}}